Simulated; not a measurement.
{"formula": "Mg3MnN3", "space_group": "P6_3/mmc", "property": "electric field gradients and quadrupole couplings", "method": {"name": "r²SCAN", "program": "dft", "known_error": "In our tests on 74 crystals, none a known magnet or with a U, 83 quadrupole couplings lay typically 10% from the measured ones, but small ones can be far off, and in four salts with nearly degenerate d orbitals Fe's Mössbauer splittings were mostly 1.6 to 3 times too large."}, "notes": ["The gradients are for atoms at rest. Vzz is the tensor's principal value of largest size. A coupling is the size of eQVzz/h, for the isotope's tabulated quadrupole moment Q (Stone, IAEA, INDC(NDS)-0833, 2021).", "The gradients are those of the magnetic state, whose order, uneven filling of the orbitals or slight distortion can give a site a gradient or an asymmetry that the structure's symmetry forbids. Where it makes a site's atoms differ, the largest is given. An NQR line leaves out the hyperfine field of that order, which would split it.", "The remaining notes are on the crystal's structure and ground state.", "r²SCAN can choose the wrong magnetic order, or give one to a crystal that really has none."], "caution": "The crystal's structure or ground state is in some doubt; see the notes after the results.", "structure": {"cell": {"a": 6.857, "c": 4.302}, "sites": [["Mg", "6h", 0.8284, 0.6568, 0.25], ["Mn", "2c", "1/3", "2/3", 0.25], ["N", "6h", 0.1848, 0.3696, 0.25]], "relaxed_in": "r²SCAN", "starting_structure": "a guess, made by putting other elements into another crystal's structure, and relaxing or resizing it with learned potentials"}, "values": {"sites": {"Mg": {"Vzz_1e21_V_per_m2": 2.79, "asymmetry": 0.52, "isotope": "25Mg", "quadrupole_coupling_size_MHz": 13.4, "highest_NQR_line_MHz": 3.84}, "Mn": {"Vzz_1e21_V_per_m2": -2.96, "asymmetry": 0.0, "Vzz_axis": "along c", "isotope": "55Mn", "quadrupole_coupling_size_MHz": 23.6, "highest_NQR_line_MHz": 7.09}, "N": {"Vzz_1e21_V_per_m2": 0.89, "asymmetry": 0.16, "isotope": "14N", "quadrupole_coupling_size_MHz": 0.441, "highest_NQR_line_MHz": 0.348}}}, "ground_state": {"method": "r²SCAN", "program": "dft", "energy_above_hull_meV_per_atom": 119, "magnetic_order": "antiferromagnetic"}, "notes_on_the_results": {"notes": ["By Löwdin's projections, Mn's d orbitals hold 5.59 electrons, and dxy + dx²−y² − (dxz + dyz)/2 − dz² is −0.89, with z along the axis of Vzz. These counts move charge from anions to cations, so they compare only between sites with like neighbours, and to about 0.03 electron. A positive imbalance makes Vzz more positive, but uneven p orbitals, which aren't counted, often outweigh it.", "The remaining notes are on the crystal's structure and ground state.", "The crystal's relaxation began in space group P6_3/m with 14 atoms in the primitive cell, and ended within 0.03 Å of the higher symmetry of space group P6_3/mmc.", "Another structure of this formula, one built by analogy with a form of Ca₃MnN₃, in space group Cmcm, lies 36 meV per atom below the crystal.", "Without a U, the gap in r²SCAN of a compound with moments on an open d shell can be several times too narrow."]}, "run_times": {"this_property": ["r²SCAN single point with electric field gradients (14 atoms, 324 k-points, spin-polarised): 14 s on 16 vCPUs (AMD EPYC).", "r²SCAN single point (14 atoms, 324 k-points, spin-polarised): 23 s on 16 vCPUs (AMD EPYC).", "Together these used 9.9 vCPU-minutes."]}}